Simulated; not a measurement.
{"formula": "Na3CeNp2Se6", "space_group": "C2/m", "property": "magnetic ground state among collinear orders", "method": {"name": "r²SCAN+rVV10", "program": "dft", "known_error": "On compounds of Ce, Yb and the actinides in our tests, it told rightly whether a magnet has a net moment or is an antiferromagnet in 29 of 41, and gave moments to 30 of 43 that have no magnetic order."}, "notes": ["The moments are spins alone, and a site's is that within a sphere whose radius is about 0.4 of its atom's shortest bond.", "A label such as Se1 counts that element's sites, in the structure's order.", "The values with spin–orbit coupling rest on a further run, with no atom moved and the spins started along c. All the others leave it out. A small change in Ce's spin doesn't show that the coupling matters little.", "r²SCAN leaves the 4f electron of trivalent Ce at the Fermi level, which can make an insulator a metal. A partly filled 4f shell has several states in r²SCAN, and a calculation can end in one that is up to 0.1 eV per atom above the lowest.", "A partly filled 5f shell has several states in r²SCAN, and a calculation can end in one that is up to 0.1 eV per atom above the lowest, with another gap and another ranking of the magnetic orders.", "The moments on neptunium are the spins alone, without the orbital moment, which opposes the spin and is usually as large or larger. The real moments on neptunium, and their order, may be quite different, or they may vanish.", "r²SCAN puts the filled 5f levels of neptunium too high and the empty ones too low, so the real gap may be much wider than r²SCAN's.", "With spin–orbit coupling a gap in r²SCAN+rVV10 is usually too narrow, so it needn't be nearer the real one than the gap without.", "The moment on Ce is the spin alone, without the orbital moment, which opposes the spin and is usually larger."], "caution": "Some of these results are doubtful; see the notes after them.", "values": {"magnetic_order": "ferromagnetic", "kind_of_order_is_decided_in_this_method": false, "net_moment_μB_per_formula_unit": 9.0, "magnetisation_T": 0.32, "site_moments_μB": {"Ce": 1.05, "Np": 3.73, "Se1": -0.03, "Se2": -0.04}, "with_spin_orbit": {"sizes_of_spin_moments_μB": {"Ce": 1.04, "Np": 3.59}, "net_spin_moment_μB_per_formula_unit": 8.75}, "without_it_on_the_same_k_points": {"sizes_of_spin_moments_μB": {"Ce": 1.05, "Np": 3.73}, "net_spin_moment_μB_per_formula_unit": 9.0}}, "structure": {"cell": {"a": 7.373, "b": 12.786, "c": 7.278, "beta": 109.78}, "sites": [["Na", "2a", 0, 0, 0], ["Na", "4g", 0, 0.3339, 0], ["Ce", "2d", 0, 0.5, 0.5], ["Np", "4h", 0, 0.1666, 0.5], ["Se", "4i", 0.243, 0, 0.7397], ["Se", "8j", 0.2479, 0.332, 0.7391]], "relaxed_in": "r²SCAN+rVV10", "starting_structure": "a calculated one from the Alexandria database"}, "ground_state": {"method": "r²SCAN+rVV10", "program": "dft", "energy_above_hull_meV_per_atom": 0}, "notes_on_the_results": {"notes": ["By their coarse meshes of k-points, the list's energies can be several meV off.", "The magnetic order is undecided, since the lowest states are too close to rank with confidence. One of them has opposed spins and no net moment, and the values are for another.", "This is the lowest state found from 17 collinear starts. The list's distances and energies, per Ce or Np atom, are from rougher runs with fewer k-points, on the structure relaxed from parallel spins. With the two compared states relaxed and with the full k-points, the best other state lies 0.1 meV per Ce or Np atom higher. The gap depends on the order: in r²SCAN+rVV10 and on the same k-points, another state, with opposed spins and no net moment, has a gap that is 0.11 eV wider. The list leaves out further states, from +5.2 up."]}}